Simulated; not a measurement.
{"formula": "VCr5Ge2", "space_group": "P-4m2", "property": "magnetic moments under pressure", "method": {"name": "r²SCAN, from cells of slightly less and more volume with the shape and atoms relaxed, at 0 K", "program": "dft", "known_error": "In our tests of r²SCAN on three strongly magnetic metals, the net moment's fall with pressure was within 12% of the measured one in two of them, but three times too small in YFe₂, and in 29 crystals whose d ln m/d ln V was 1 or more, another meta-GGA found no magnetic order in half, and typically differed by a factor of two in the rest."}, "notes": ["The remaining notes are on the crystal's structure and ground state.", "r²SCAN puts the magnetic metals Cr, Fe and Co too low in energy beside many of their compounds, so one that has been made can seem unstable, most of all where that element is among its competing phases.", "r²SCAN can give a metal moments that are too large, or that the real one lacks, and can choose the wrong order."], "caution": "Some of these results are doubtful; see the notes after them.", "structure": {"cell": {"a": 4.582, "c": 4.571}, "sites": [["V", "1a", 0, 0, 0], ["Cr", "1d", 0, 0, 0.5], ["Cr", "4k", 0.2522, 0.5, 0.2476], ["Ge", "2g", 0, 0.5, 0.7456]], "relaxed_in": "r²SCAN", "starting_structure": "a calculated one from the Open Quantum Materials Database"}, "values": {"log_moment_slope_with_log_volume": 12.7, "hydrostatic_bulk_modulus_GPa": 219}, "ground_state": {"method": "r²SCAN", "program": "dft", "energy_above_hull_meV_per_atom": 71, "magnetic_order": "ferrimagnetic"}, "notes_on_the_results": {"notes": ["With 2% less and more volume (steps of 0.02 in ln V), and the shape and atoms relaxed, in the same magnetic order, the pressure changes by +4.60 and −4.15 GPa, which is a bulk modulus of 219 GPa. Each 1% of volume changes a by 0.33% and c by 0.34%.", "The integral of the spin density's size, which is 0.24 μB per atom, changes by −26.82% when squeezed and by +23.98% when stretched, so d ln m/d ln V is 12.70. The net moment changes by −0.101 and +0.078 μB per formula unit.", "Its elastic constants didn't settle whether the structure is mechanically stable, and these results are for it with its symmetry kept."]}, "run_times": {"this_property": ["r²SCAN relaxation in a fixed cell, 6 runs (8 atoms, 896 k-points, spin-polarised): from 18 s (2 steps) to 38 s (3 steps) on 16 vCPUs (AMD EPYC), summing to 2.6 min."]}}